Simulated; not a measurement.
{"material": "amorphous SiO₂/largely crystalline HfO₂ with an oxide layer of 75% Y and 25% Rb", "family": "dipole layers between amorphous silica and largely crystalline hafnia", "design": {"dopant": "Y", "codopant": "Rb", "share": 25}, "added_cations_1e14_per_cm2": {"Rb": 1.81, "Y": 5.44}, "method": "Learned potentials made this structure. NEP89 quenched the two films, and PET-MAD relaxed them, and then, with every mass set to 25 u, melted the middle of the stack at 5000 K, held it at 3200 K for 4.5 ps, cooled it to 1400 K in 9 ps and then to 100 K, and relaxed it. r²SCAN at 500 eV (PAW, Γ point, dipole correction) then relaxed it for up to 12 steps, towards 0.12 eV/Å. Atoms tagged 0 stayed where the potentials put them, and those tagged 2 moved as one body. The undoped stacks' and crystalline oxides' values were calculated beforehand in the DFT code, with the same PAW files. A threshold shift is the vacuum step of a blank, which is the same stack with a layer of HfO₂, less this stack's.", "check_against_measurements": "This method missed its check: for six elements, differences between mean shifts were 0.32 V off, where 0.25 was allowed and predicting no change gives 0.44. That supports a large change's direction, and not its size. The other quantities are unchecked. No measured shift was compared for Rb. Measured with Y alone, in other stacks: −0.14 V for 0.1 nm of its oxide, and −0.22 V for 0.7 nm (Zheng et al., IEEE Transactions on Electron Devices, 2022).", "limits": "There is no silicon channel, gate metal or fixed charge, and the layer was put at the interface by hand. The potentials have no explicit long-range electrostatics. PET-MAD's energies favour large dipoles more than r²SCAN's do, so it probably exaggerates differences between layers. The slab's free faces can set its gap. The melt's height is fixed by an assumed volume for each oxide, which the added thickness mostly repeats.", "note": "This is one small glass. Its step scatters from glass to glass by 0.6 to 1.2 V, depending on the layer, so only the mean of many is a prediction. A state's shares are as the DFT code divides it among the atoms, and another division would give other shares.", "zero_of_the_shifts": "The blank only adds HfO₂ to HfO₂, which should shift nothing, yet its vacuum step lies 0.26 ± 0.05 V from that of the stack with no layer, for an unknown cause. So the zero of these shifts is unsure by about that much, and those from the blank were mostly more negative than the measured ones.", "threshold_shift_of_all_cells_V": {"mean": -1.014, "standard_error": 0.09, "cells": 125, "mean_from_the_stack_with_no_layer": -0.749}, "r2SCAN": {"vacuum_step_hafnia_less_silica_eV": 1.618, "slab_gap_eV": 1.776, "highest_filled_state_shares": {"Si": 0.0, "O": 0.94, "Hf": 0.05, "Rb": 0.0, "Y": 0.01}, "lowest_empty_state_shares": {"Si": 0.27, "O": 0.66, "Hf": 0.0, "Rb": 0.01, "Y": 0.06}, "threshold_shift_V": -3.036, "largest_force_left_eV_per_angstrom": 0.33, "dopants": {"Rb": {"effective_coordination_number": 5.2, "oxygen_bond_angstrom": 2.938, "share_of_its_oxygens_on_Si": 0.77, "share_of_its_oxygens_on_Hf": 0.38}, "Y": {"effective_coordination_number": 4.91, "oxygen_bond_angstrom": 2.22, "share_of_its_oxygens_on_Si": 0.52, "share_of_its_oxygens_on_Hf": 0.56}}, "Si_O_Si_bridges": 40, "oxygens_on_one_Si": 15, "O_O_bonds": 0}, "structure_from_the_learned_potentials": {"cell_angstrom": [10.5, 10.5, 29.0], "elements": "Si O O Si Si Si Si O O Si Si O Si O O O O O O Si O O Si O O O O Si O Si O Si O O O O O O Si O O O Si O Si O Si Si O Si O Si Si O O Si O O O O O O O Si O Si O O O O O O O O O Hf Hf Hf O O O Hf O Hf O Hf O Hf Hf Hf O O O Hf O O Hf Hf O O Hf Hf O O O Hf O O Hf O O Hf O O O O O Hf Hf O O Hf O O Hf O O Hf Hf O O O O O O O O O O O Hf O O O Rb O O O Y Y Y Y Rb O Y O Y O O O O O", "tags": "000110000011010101110110011001011111011101001111100011011110010010101010121212222212222122112112112121211122111211212122112212222111211211211122111111111111111111", "positions_angstrom": [[0.76, 0.581, 5.755], [4.452, 4.374, 7.921], [8.65, 3.185, 6.644], [2.538, 3.472, 13.508], [8.814, 5.551, 9.756], [4.683, 7.5, 6.454], [5.706, 1.906, 5.847], [0.191, 9.733, 6.462], [2.17, 0.05, 5.102], [8.631, 1.666, 6.055], [7.042, 7.994, 12.897], [6.247, 6.55, 12.74], [9.533, 9.768, 7.604], [9.315, 3.969, 15.735], [4.379, 6.017, 5.841], [0.001, 3.879, 11.281], [1.183, 1.844, 6.68], [1.616, 0.561, 10.713], [8.1, 4.897, 11.091], [8.347, 1.18, 12.335], [5.341, 3.475, 5.583], [5.501, 10.295, 9.53], [9.213, 4.088, 12.156], [3.704, 10.429, 7.357], [3.813, 7.754, 7.81], [4.162, 0.278, 11.722], [9.796, 6.749, 10.137], [9.352, 4.511, 7.248], [2.787, 3.875, 5.944], [0.04, 4.491, 14.773], [4.206, 8.718, 5.464], [9.107, 2.921, 16.93], [10.264, 10.038, 9.016], [9.552, 4.934, 13.504], [7.688, 3.027, 17.688], [6.833, 0.898, 11.709], [7.197, 1.58, 5.304], [6.154, 8.942, 11.822], [3.602, 3.444, 9.032], [7.15, 8.616, 14.365], [8.646, 0.603, 7.297], [3.872, 4.35, 10.345], [1.56, 3.396, 6.891], [2.054, 3.38, 8.437], [3.38, 7.077, 9.168], [0.698, 6.738, 12.259], [10.025, 7.573, 11.599], [2.634, 0.874, 11.98], [1.977, 6.474, 9.315], [7.62, 7.162, 7.603], [9.89, 1.242, 5.062], [4.726, 0.668, 8.387], [5.664, 10.363, 11.215], [2.736, 4.973, 13.0], [8.622, 8.436, 7.6], [0.117, 10.427, 10.556], [7.408, 6.384, 9.125], [3.98, 1.879, 9.246], [2.661, 2.501, 12.18], [9.582, 4.357, 8.844], [0.354, 4.46, 6.612], [0.137, 9.04, 11.356], [4.675, 0.869, 5.128], [4.265, 4.461, 6.296], [9.444, 0.867, 11.164], [3.661, 10.243, 5.732], [4.426, 7.182, 10.318], [8.454, 5.859, 7.019], [8.544, 7.752, 12.24], [5.608, 1.663, 7.464], [8.307, 2.813, 12.547], [6.298, 7.531, 6.716], [1.993, 10.049, 18.182], [6.499, 1.532, 23.936], [7.547, 1.464, 19.818], [5.061, 1.531, 22.41], [6.012, 1.332, 18.378], [10.317, 5.026, 22.406], [6.173, 10.28, 22.123], [8.944, 5.025, 23.874], [3.648, 6.786, 21.931], [10.311, 1.53, 22.407], [7.475, 4.812, 19.763], [5.059, 8.532, 22.416], [3.646, 10.284, 21.928], [7.646, 10.279, 23.508], [8.906, 3.27, 21.923], [3.282, 6.926, 19.911], [7.649, 6.778, 23.508], [7.65, 3.275, 23.506], [1.944, 6.768, 18.256], [2.277, 8.562, 20.195], [3.688, 8.536, 23.888], [0.916, 8.512, 17.422], [10.159, 3.31, 18.183], [8.899, 6.78, 21.924], [3.356, 10.234, 19.83], [8.772, 10.139, 19.8], [1.247, 8.531, 23.935], [9.991, 4.995, 20.241], [2.396, 6.78, 23.513], [8.637, 3.189, 19.834], [6.182, 3.279, 22.115], [10.106, 1.508, 20.169], [4.51, 6.763, 18.202], [3.453, 3.366, 19.862], [0.933, 3.278, 22.115], [6.505, 5.026, 23.936], [0.814, 5.144, 18.693], [2.508, 4.05, 17.914], [2.328, 8.094, 16.099], [2.398, 3.278, 23.509], [4.843, 4.758, 16.521], [7.517, 8.554, 19.859], [0.926, 6.78, 22.122], [4.778, 8.495, 20.283], [0.924, 10.281, 22.122], [8.645, 6.815, 19.692], [2.394, 10.282, 23.512], [8.94, 8.53, 23.879], [7.176, 6.652, 18.099], [3.795, 2.864, 16.595], [3.689, 1.531, 23.884], [3.655, 3.277, 21.927], [5.84, 5.161, 18.401], [6.174, 6.781, 22.125], [1.253, 5.028, 23.935], [10.31, 8.531, 22.408], [5.066, 5.028, 22.412], [10.012, 6.772, 18.202], [9.578, 1.475, 16.415], [9.922, 8.474, 20.353], [8.896, 10.281, 21.921], [4.776, 5.094, 20.21], [1.925, 1.726, 16.606], [6.5, 8.53, 23.938], [10.03, 10.108, 18.263], [4.77, 1.503, 20.309], [1.247, 1.534, 23.937], [7.28, 10.255, 17.668], [0.825, 1.203, 18.327], [2.168, 5.058, 20.199], [3.693, 5.029, 23.88], [8.94, 1.525, 23.881], [2.908, 8.09, 13.374], [10.43, 9.395, 15.783], [2.293, 1.669, 19.629], [3.603, 3.087, 14.624], [5.752, 5.643, 10.938], [8.331, 9.982, 15.699], [0.775, 0.801, 14.958], [5.963, 8.505, 18.397], [6.631, 4.047, 14.645], [5.348, 1.701, 16.478], [1.671, 5.16, 11.118], [0.966, 3.215, 14.136], [3.027, 6.116, 16.478], [4.938, 3.173, 18.483], [8.785, 0.569, 13.755], [2.046, 0.232, 13.321], [1.03, 5.396, 15.621], [4.697, 10.313, 18.352]]}, "structure_after_r2SCAN": {"cell_angstrom": [10.5, 10.5, 29.0], "elements": "Si O O Si Si Si Si O O Si Si O Si O O O O O O Si O O Si O O O O Si O Si O Si O O O O O O Si O O O Si O Si O Si Si O Si O Si Si O O Si O O O O O O O Si O Si O O O O O O O O O Hf Hf Hf O O O Hf O Hf O Hf O Hf Hf Hf O O O Hf O O Hf Hf O O Hf Hf O O O Hf O O Hf O O Hf O O O O O Hf Hf O O Hf O O Hf O O Hf Hf O O O O O O O O O O O Hf O O O Rb O O O Y Y Y Y Rb O Y O Y O O O O O", "tags": "000110000011010101110110011001011111011101001111100011011110010010101010121212222212222122112112112121211122111211212122112212222111211211211122111111111111111111", "positions_angstrom": [[0.76, 0.581, 5.755], [4.452, 4.374, 7.921], [8.65, 3.185, 6.644], [2.004, 2.869, 13.402], [8.804, 5.494, 9.795], [4.683, 7.5, 6.454], [5.706, 1.906, 5.847], [0.191, 9.733, 6.462], [2.17, 0.05, 5.102], [8.631, 1.666, 6.055], [6.851, 7.724, 12.834], [5.994, 6.347, 12.596], [9.533, 9.768, 7.604], [8.676, 2.901, 15.354], [4.379, 6.017, 5.841], [-0.114, 3.947, 11.266], [1.183, 1.844, 6.68], [1.664, 0.066, 10.586], [7.982, 4.772, 11.022], [8.345, 0.982, 12.089], [5.341, 3.475, 5.583], [5.46, 10.172, 9.429], [9.042, 3.922, 12.103], [3.704, 10.429, 7.357], [3.813, 7.754, 7.81], [4.176, 0.08, 11.661], [9.776, 6.652, 10.29], [9.352, 4.511, 7.248], [2.787, 3.875, 5.944], [-0.527, 3.66, 14.726], [4.206, 8.718, 5.464], [8.525, 1.912, 16.622], [10.294, 9.86, 8.983], [9.278, 4.597, 13.562], [7.083, 1.912, 17.319], [6.827, 0.708, 11.468], [7.197, 1.58, 5.304], [6.175, 8.746, 11.681], [3.573, 3.434, 9.051], [6.69, 8.276, 14.312], [8.646, 0.603, 7.297], [3.793, 4.292, 10.394], [1.56, 3.396, 6.891], [2.054, 3.38, 8.437], [3.337, 7.088, 9.173], [0.681, 6.804, 12.417], [9.894, 7.468, 11.771], [2.578, 0.484, 11.891], [1.943, 6.48, 9.377], [7.62, 7.162, 7.603], [9.89, 1.242, 5.062], [4.726, 0.668, 8.387], [5.652, 10.154, 11.1], [2.236, 4.452, 13.246], [8.622, 8.436, 7.6], [0.075, 10.25, 10.516], [7.436, 6.382, 9.116], [3.995, 1.873, 9.247], [2.353, 2.109, 11.985], [9.582, 4.357, 8.844], [0.354, 4.46, 6.612], [-0.306, 9.012, 11.463], [4.675, 0.869, 5.128], [4.265, 4.461, 6.296], [9.516, 0.911, 10.93], [3.661, 10.243, 5.732], [4.447, 7.114, 10.258], [8.454, 5.859, 7.019], [8.405, 7.406, 12.403], [5.608, 1.663, 7.464], [8.178, 2.593, 12.347], [6.298, 7.531, 6.716], [1.344, 8.924, 17.853], [5.849, 0.373, 23.604], [6.899, 0.392, 19.555], [4.411, 0.372, 22.078], [5.326, 0.183, 18.196], [9.666, 3.867, 22.074], [5.523, 9.121, 21.791], [8.294, 3.866, 23.542], [2.997, 5.627, 21.598], [9.661, 0.371, 22.075], [6.826, 3.626, 19.463], [4.408, 7.373, 22.084], [2.995, 9.125, 21.596], [6.996, 9.12, 23.176], [8.255, 2.112, 21.59], [2.665, 5.784, 19.582], [6.999, 5.62, 23.176], [7.0, 2.117, 23.174], [1.406, 5.68, 17.902], [1.642, 7.418, 19.855], [3.038, 7.377, 23.556], [0.42, 7.36, 17.037], [9.564, 2.279, 17.848], [8.249, 5.622, 21.591], [2.708, 9.081, 19.509], [8.109, 8.988, 19.465], [0.597, 7.372, 23.603], [9.362, 3.904, 19.866], [1.746, 5.622, 23.18], [8.024, 2.08, 19.524], [5.532, 2.12, 21.783], [9.474, 0.303, 19.735], [3.944, 5.613, 17.873], [2.761, 2.296, 19.543], [0.282, 2.119, 21.783], [5.855, 3.868, 23.604], [0.198, 4.093, 18.264], [1.984, 2.988, 17.589], [1.891, 6.957, 15.775], [1.748, 2.12, 23.177], [4.395, 3.6, 16.237], [6.878, 7.382, 19.645], [0.275, 5.622, 21.79], [4.13, 7.344, 19.962], [0.273, 9.123, 21.79], [8.073, 5.697, 19.389], [1.744, 9.123, 23.18], [8.29, 7.372, 23.546], [6.619, 5.514, 17.82], [3.185, 1.719, 16.382], [3.039, 0.372, 23.552], [3.004, 2.118, 21.594], [5.267, 4.008, 18.092], [5.524, 5.623, 21.792], [0.602, 3.869, 23.603], [9.66, 7.372, 22.076], [4.415, 3.869, 22.079], [9.431, 5.736, 17.854], [9.083, 0.463, 16.177], [9.3, 7.36, 19.998], [8.246, 9.122, 21.589], [4.133, 3.952, 19.883], [1.336, 0.654, 16.28], [5.85, 7.371, 23.606], [9.322, 8.882, 17.795], [4.133, 0.289, 19.975], [0.597, 0.375, 23.604], [6.715, 9.135, 17.631], [0.176, 0.045, 17.957], [1.508, 3.94, 19.84], [3.043, 3.871, 23.548], [8.289, 0.366, 23.549], [3.512, 8.073, 13.933], [10.085, 8.463, 15.378], [1.668, 0.566, 19.212], [2.989, 2.25, 14.478], [5.718, 5.48, 10.79], [8.034, 9.035, 15.891], [0.255, -0.124, 14.536], [5.362, 7.336, 18.163], [5.938, 2.321, 14.366], [4.707, 0.498, 16.215], [1.575, 5.216, 11.318], [0.422, 2.546, 13.884], [2.561, 4.957, 16.143], [4.311, 2.021, 18.206], [8.714, 0.161, 13.396], [1.998, -0.243, 13.176], [0.327, 4.31, 15.882], [4.058, 9.12, 18.018]]}, "run_times": ["melt and quench of 2 cells with the learned potential PET-MAD, 64 runs (162 atoms): 2,376 to 4,956 s each on 4 vCPUs (AMD EPYC, Intel Xeon).", "r²SCAN relaxation, 126 runs (162 atoms): 130 to 880 s each on 16 vCPUs (AMD EPYC, Intel Xeon).", "HSE06 single point, 4 runs (162 atoms): 788 to 1,684 s each on 16 vCPUs (Intel Xeon)."]}